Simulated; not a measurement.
{"formula": "Sr8Co3N8", "space_group": "C2/m", "property": "orbital make-up of the electronic states", "method": {"name": "r²SCAN, with Löwdin's projections of the states", "program": "our DFT code", "known_error": "In our tests on 61 crystals, our DFT code and VASP agreed within 0.05 eV on a centre and 1 point on a share nine times in ten, but another choice of orbitals often changes a share by 10 to 60% of itself, and typically moves a centre by 0.1 eV, or by 0.3 for an early metal's d and 0.7 for a metal's p."}, "notes": ["Our DFT code projects the states on free atoms' orbitals, made orthogonal by Löwdin's method, and our own script averages over energy, so counts and shares are approximate.", "A shell's centre is the mean energy of the middle 80% of its filled states, over all its element's atoms, and its marks are the means around their 10% and 90% points. Its count includes its share of the bonds, so a formally empty shell has one too.", "What a shell has below the lowest energy that is counted, as in the 2s bands of N, O and F, is left out, so its count can be short.", "Energies are from the valence-band top, and states are counted down to −12 eV. A shell may have gaps between its marks, so its centre is a mean and needn't be a level. Weight in a distant band can pull a mark far out, and the centre too.", "The shares of the highest filled and the lowest empty state are means over any states that are degenerate with them. Those within 0.3 eV can differ, since a flatter band nearby can outweigh that state.", "The rest of the states lies in shells that aren't named, such as most elements' outer s, or in no orbital, as between the atoms. Most metals' empty p shells aren't projected on, so their neighbours' counts and shares take in part of that weight.", "The empty d shell of Sr is projected on for the shares, and not for the counts.", "The d shell of Sr is wide enough to take in part of the neighbours' states, so its weight in the filled states can be too high.", "The remaining notes are on the crystal's structure and ground state.", "r²SCAN can choose the wrong magnetic order, or give one to a crystal that really has none."], "caution": "The crystal's structure or ground state is in some doubt; see the notes after the results.", "values": {"filled_shells": {"Co 3d": {"electrons_per_atom": 7.2, "centre_eV": -3.45, "lower_mark_eV": -5.1, "upper_mark_eV": -1.2}, "N 2p": {"electrons_per_atom": 4.6, "centre_eV": -2.53, "lower_mark_eV": -4.4, "upper_mark_eV": -1.0}}, "shares_within_0.3_eV_of_the_valence_band_top_percent": {"N 2p": 48, "Co 3d": 30, "Sr 4d": 16, "the rest": 6}, "shares_within_0.3_eV_of_the_conduction_band_bottom_percent": {"Co 3d": 67, "N 2p": 21, "Sr 4d": 8, "the rest": 4}, "shares_of_the_highest_filled_state_percent": {"N 2p": 55, "Co 3d": 25, "Sr 4d": 14, "the rest": 6}, "shares_of_the_lowest_empty_state_percent": {"Co 3d": 75, "N 2p": 12, "Sr 4d": 10, "the rest": 3}}, "structure": {"cell": {"a": 18.733, "b": 5.272, "c": 7.509, "beta": 105.66}, "sites": [["Sr", "4i", 0.0958, 0, 0.4567], ["Sr", "4i", 0.171, 0, 0.9786], ["Sr", "4i", 0.2998, 0, 0.6847], ["Sr", "4i", 0.4668, 0, 0.2394], ["Co", "2a", 0, 0, 0], ["Co", "4i", 0.3124, 0, 0.2948], ["N", "4i", 0.0263, 0, 0.79], ["N", "4i", 0.221, 0, 0.3333], ["N", "4i", 0.3214, 0, 0.064], ["N", "4i", 0.3945, 0, 0.4917]], "relaxed_in": "r²SCAN", "starting_structure": "a calculated one from the Materials Project"}, "ground_state": {"method": "r²SCAN", "program": "our DFT code", "energy_above_hull_meV_per_atom": 0, "magnetic_order": "antiferromagnetic"}, "notes_on_the_results": {"notes": ["The remaining notes are on the crystal's structure and ground state.", "Calculated moments can open a gap as narrow as this crystal's in one that is really a metal, as r²SCAN's do in TaSe₂, though a real gap may also be wider."]}, "run_times": {"this_property": ["Our DFT code, r²SCAN single point with density of states, 2 runs (38 atoms, 4×4×4 k-mesh, 294-point k-mesh for the density of states, spin-polarised): 6.0 to 6.1 min each on 16 vCPUs (AMD EPYC).", "Of these, the runs added for the analysis of the shells (methods run: r²SCAN) used 97 vCPU-minutes.", "Of these, the runs added for the analysis of the band edges (methods run: r²SCAN) used 97 vCPU-minutes.", "A calculation may also rest on runs that weren't added for it."]}}